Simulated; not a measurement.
{"material": "amorphous SiO₂/largely crystalline HfO₂ with an oxide layer of 50% Ba and 50% Dy", "family": "dipole layers between amorphous silica and largely crystalline hafnia", "design": {"dopant": "Dy", "codopant": "Ba", "share": 50}, "added_cations_1e14_per_cm2": {"Ba": 3.63, "Dy": 3.63}, "method": "Learned potentials made this structure. NEP89 quenched the two films, and PET-MAD relaxed them, and then, with every mass set to 25 u, melted the middle of the stack at 5000 K, held it at 3200 K for 4.5 ps, cooled it to 1400 K in 9 ps and then to 100 K, and relaxed it. r²SCAN in our DFT code at 500 eV (PAW, Γ point, dipole correction) then relaxed it for up to 12 steps, towards 0.12 eV/Å. Atoms tagged 0 stayed where the potentials put them, and those tagged 2 moved as one body. The undoped stacks' and crystalline oxides' values were calculated beforehand in our DFT code, with the same PAW files. A threshold shift is the vacuum step of a blank, which is the same stack with a layer of HfO₂, less this stack's. The learned potential is poor for open 4f shells, so it melted Y in place of Dy, and only the DFT relaxation tells the two apart. There Dy is trivalent, with its 4f electrons held in the core, so their levels are left out of the gap.", "check_against_measurements": "This method missed its check: for six elements, differences between mean shifts were 0.32 V off, where 0.25 was allowed and predicting no change gives 0.44. That supports a large change's direction, and not its size. The other quantities are unchecked. No measured shift was compared for Ba. Measured with Dy alone, in other stacks: about −0.25 V from a 1 nm cap, of which an unknown share reached the interface (Van Elshocht et al., Journal of Vacuum Science and Technology B 27, 209, 2009).", "limits": "There is no silicon channel, gate metal or fixed charge, and the layer was put at the interface by hand. The potentials have no explicit long-range electrostatics. PET-MAD's energies favour large dipoles more than r²SCAN's do, so it probably exaggerates differences between layers. The slab's free faces can set its gap. The melt's height is fixed by an assumed volume for each oxide, which the added thickness mostly repeats.", "note": "This is one small glass. Its step scatters from glass to glass by 0.6 to 1.2 V, depending on the layer, so only the mean of many is a prediction. A state's shares are as our DFT code divides it among the atoms, and another division would give other shares.", "caution": "Some of these results are doubtful; see the notes after them.", "zero_of_the_shifts": "The blank only adds HfO₂ to HfO₂, which should shift nothing, yet its vacuum step lies 0.26 ± 0.05 V from that of the stack with no layer, for an unknown cause. So the zero of these shifts is unsure by about that much, and those from the blank were mostly more negative than the measured ones.", "threshold_shift_of_all_cells_V": {"mean": -0.98, "standard_error": 0.08, "cells": 128, "mean_from_the_stack_with_no_layer": -0.715}, "r2SCAN": {"vacuum_step_hafnia_less_silica_eV": 0.083, "slab_gap_eV": 4.0, "highest_filled_state_shares": {"O": 0.95, "Si": 0.0, "Hf": 0.04, "Dy": 0.01, "Ba": 0.0}, "lowest_empty_state_shares": {"O": 0.69, "Si": 0.24, "Hf": 0.01, "Dy": 0.01, "Ba": 0.05}, "threshold_shift_V": -1.506, "largest_force_left_eV_per_angstrom": 0.062, "dopants": {"Ba": {"effective_coordination_number": 5.44, "oxygen_bond_angstrom": 2.711, "share_of_its_oxygens_on_Si": 0.74, "share_of_its_oxygens_on_Hf": 0.32}, "Dy": {"effective_coordination_number": 5.1, "oxygen_bond_angstrom": 2.25, "share_of_its_oxygens_on_Si": 0.47, "share_of_its_oxygens_on_Hf": 0.47}}, "Si_O_Si_bridges": 42, "oxygens_on_one_Si": 12, "O_O_bonds": 0}, "structure_from_the_learned_potentials": {"cell_angstrom": [10.5, 10.5, 29.0], "elements": "O O Si O O O O O O Si Si O Si Si Si O O O Si O O O Si O O O Si Si O O Si O O O Si O Si O O Si O O O O O Si O Si O Si Si O O Si Si Si O O O O O Si O O O O Si Si O O O O Hf Hf O Hf O O Hf O Hf O O Hf Hf O Hf O Hf O O O O O O Hf O O O O O Hf O Hf O O Hf Hf O O Hf O O O O O O O O O Hf O O O O Hf O O Hf Hf Hf O O Hf O Hf Hf O O O O O Hf O Dy Ba O Ba O O Dy Ba Dy O O O O Dy O Ba O O", "tags": "100001000111110101000100000111101001000111011101100111001001000100101010111212121111222121222211111122111121212122212122121122121111222222221122111111111111111111", "positions_angstrom": [[5.412, 4.184, 9.997], [2.27, 1.735, 8.22], [4.449, 5.534, 6.022], [8.019, 7.15, 5.029], [8.524, 3.012, 6.254], [0.442, 4.735, 10.345], [5.318, 6.712, 5.281], [0.569, 9.319, 8.47], [6.514, 10.289, 7.52], [2.863, 0.762, 9.433], [1.969, 7.835, 11.754], [5.708, 8.69, 9.51], [0.788, 1.498, 11.621], [10.492, 9.553, 13.264], [6.81, 8.898, 8.337], [5.666, 1.776, 12.538], [5.598, 1.404, 5.657], [8.304, 9.113, 8.983], [6.651, 0.181, 5.922], [6.735, 7.722, 7.227], [9.37, 0.597, 7.673], [1.068, 9.424, 14.456], [8.494, 4.187, 7.367], [1.124, 5.967, 8.145], [9.398, 8.479, 6.72], [2.342, 7.92, 6.998], [1.857, 1.486, 6.632], [9.789, 3.669, 10.06], [4.198, 1.168, 10.17], [2.982, 4.966, 10.008], [8.247, 4.783, 12.529], [7.057, 4.287, 8.067], [4.351, 4.273, 12.299], [2.818, 5.676, 5.928], [5.484, 4.293, 8.412], [1.737, 2.32, 12.586], [4.62, 2.615, 6.154], [8.17, 0.663, 5.485], [8.886, 5.684, 6.95], [4.999, 8.173, 10.951], [8.977, 9.182, 13.696], [7.921, 6.32, 12.414], [1.88, 10.378, 6.4], [3.413, 8.604, 11.275], [10.214, 2.21, 10.598], [1.552, 5.679, 9.688], [4.791, 5.529, 7.617], [4.34, 5.052, 10.883], [5.894, 8.814, 12.089], [1.972, 9.331, 7.633], [1.638, 6.504, 6.678], [6.898, 3.94, 13.055], [1.711, 0.593, 10.599], [4.832, 1.993, 15.713], [9.27, 1.555, 6.35], [6.573, 7.714, 5.607], [1.557, 7.099, 10.383], [0.367, 1.914, 6.073], [4.869, 4.063, 5.422], [8.509, 4.075, 10.997], [4.868, 2.918, 7.756], [9.285, 6.987, 6.068], [3.149, 9.836, 8.625], [4.836, 3.182, 14.557], [9.59, 3.572, 8.395], [6.321, 9.27, 5.135], [5.44, 3.276, 13.008], [9.541, 9.507, 7.976], [10.302, 0.602, 12.619], [3.066, 2.214, 5.835], [4.917, 6.546, 10.938], [0.346, 6.641, 5.677], [4.92, 4.774, 19.883], [6.953, 7.282, 18.824], [8.484, 1.134, 18.22], [3.204, 0.935, 22.433], [4.522, 2.924, 17.016], [8.454, 10.027, 21.954], [5.119, 9.901, 19.823], [6.702, 7.622, 23.968], [10.5, 2.089, 17.817], [1.514, 0.651, 18.289], [10.419, 6.556, 16.25], [6.688, 2.144, 17.919], [10.203, 6.183, 22.445], [3.2, 4.809, 23.918], [8.457, 3.518, 23.541], [3.434, 8.716, 19.754], [4.955, 8.77, 23.539], [6.776, 8.746, 20.237], [1.455, 7.299, 22.152], [4.952, 2.054, 22.148], [4.954, 7.301, 22.15], [3.201, 10.059, 23.901], [8.793, 8.461, 18.735], [8.377, 10.148, 19.808], [9.774, 2.916, 16.173], [10.243, 0.281, 20.277], [1.805, 2.793, 17.157], [1.147, 8.313, 18.718], [10.202, 7.621, 23.967], [3.204, 6.182, 22.445], [5.693, 8.704, 17.997], [1.367, 4.688, 19.865], [6.866, 6.208, 15.255], [10.398, 6.085, 20.2], [6.703, 6.185, 22.442], [3.161, 1.97, 18.379], [10.207, 2.368, 23.961], [3.157, 3.529, 19.605], [8.454, 8.773, 23.539], [1.588, 5.828, 18.207], [8.459, 4.777, 21.962], [1.458, 2.053, 22.142], [1.449, 10.025, 21.954], [6.691, 0.768, 20.223], [6.706, 10.065, 23.911], [3.242, 0.731, 20.255], [4.959, 10.026, 21.955], [10.208, 4.811, 23.919], [1.608, 9.912, 19.843], [3.204, 2.365, 23.968], [4.901, 6.06, 18.196], [8.331, 6.057, 17.968], [4.949, 4.775, 21.962], [4.953, 3.518, 23.543], [6.493, 6.034, 20.304], [6.704, 4.812, 23.913], [3.057, 7.204, 18.474], [4.752, 9.628, 16.443], [10.179, 6.915, 18.296], [3.175, 6.016, 20.297], [8.452, 7.302, 22.15], [10.206, 0.934, 22.435], [6.704, 2.371, 23.964], [1.454, 8.769, 23.539], [6.704, 0.936, 22.436], [3.206, 7.619, 23.971], [10.203, 10.063, 23.91], [8.455, 2.053, 22.148], [9.293, 4.339, 13.698], [0.078, 3.306, 19.302], [1.456, 3.518, 23.541], [1.454, 4.774, 21.959], [5.14, 5.155, 16.105], [6.556, 1.342, 10.188], [6.234, 1.202, 15.97], [8.364, 1.648, 14.348], [5.962, 3.242, 19.346], [3.208, 8.364, 16.749], [1.789, 7.403, 15.216], [1.54, 3.805, 14.725], [8.624, 5.057, 15.936], [7.068, 3.665, 16.726], [0.728, 8.857, 11.965], [4.858, 0.65, 18.156], [3.167, 5.72, 15.574], [7.16, 7.894, 13.712], [2.186, 6.967, 13.069], [3.587, 0.232, 12.869], [3.747, 0.823, 15.515], [5.61, 8.994, 14.906]]}, "structure_after_r2SCAN": {"cell_angstrom": [10.5, 10.5, 29.0], "elements": "O O Si O O O O O O Si Si O Si Si Si O O O Si O O O Si O O O Si Si O O Si O O O Si O Si O O Si O O O O O Si O Si O Si Si O O Si Si Si O O O O O Si O O O O Si Si O O O O Hf Hf O Hf O O Hf O Hf O O Hf Hf O Hf O Hf O O O O O O Hf O O O O O Hf O Hf O O Hf Hf O O Hf O O O O O O O O O Hf O O O O Hf O O Hf Hf Hf O O Hf O Hf Hf O O O O O Hf O Dy Ba O Ba O O Dy Ba Dy O O O O Dy O Ba O O", "tags": "100001000111110101000100000111101001000111011101100111001001000100101010111212121111222121222211111122111121212122212122121122121111222222221122111111111111111111", "positions_angstrom": [[5.437, 4.309, 9.994], [2.27, 1.735, 8.22], [4.449, 5.534, 6.022], [8.019, 7.15, 5.029], [8.524, 3.012, 6.254], [0.523, 4.85, 10.346], [5.318, 6.712, 5.281], [0.569, 9.319, 8.47], [6.514, 10.289, 7.52], [2.942, 0.787, 9.412], [2.035, 7.991, 11.702], [5.67, 8.722, 9.444], [0.943, 1.71, 11.574], [10.793, 9.802, 13.213], [6.81, 8.898, 8.337], [5.969, 2.209, 12.426], [5.598, 1.404, 5.657], [8.303, 9.116, 8.981], [6.651, 0.181, 5.922], [6.735, 7.722, 7.227], [9.37, 0.597, 7.673], [1.598, 9.783, 14.17], [8.494, 4.187, 7.367], [1.124, 5.967, 8.145], [9.398, 8.479, 6.72], [2.342, 7.92, 6.998], [1.857, 1.486, 6.632], [9.85, 3.809, 10.033], [4.317, 1.176, 10.092], [3.049, 5.117, 9.936], [8.379, 5.262, 12.302], [7.057, 4.287, 8.067], [4.312, 4.442, 12.241], [2.818, 5.676, 5.928], [5.484, 4.293, 8.412], [1.908, 2.594, 12.462], [4.62, 2.615, 6.154], [8.17, 0.663, 5.485], [8.886, 5.684, 6.95], [5.041, 8.338, 10.939], [9.361, 9.409, 13.817], [8.259, 6.822, 12.076], [1.88, 10.378, 6.4], [3.482, 8.783, 11.311], [10.282, 2.371, 10.612], [1.606, 5.805, 9.679], [4.791, 5.529, 7.617], [4.377, 5.229, 10.836], [6.004, 9.121, 11.93], [1.972, 9.331, 7.633], [1.638, 6.504, 6.678], [6.892, 4.692, 12.752], [1.815, 0.724, 10.596], [5.333, 2.558, 15.59], [9.27, 1.555, 6.35], [6.573, 7.714, 5.607], [1.672, 7.254, 10.305], [0.367, 1.914, 6.073], [4.869, 4.063, 5.422], [8.577, 4.342, 10.878], [4.868, 2.918, 7.756], [9.285, 6.987, 6.068], [3.149, 9.836, 8.625], [5.245, 3.71, 14.442], [9.59, 3.572, 8.395], [6.321, 9.27, 5.135], [5.658, 3.706, 12.852], [9.541, 9.507, 7.976], [10.507, 0.826, 12.601], [3.066, 2.214, 5.835], [4.97, 6.709, 10.974], [0.346, 6.641, 5.677], [5.545, 5.557, 19.651], [7.59, 8.054, 18.59], [9.121, 1.832, 17.925], [3.833, 1.766, 22.188], [5.162, 3.559, 16.87], [9.082, 10.857, 21.709], [5.741, 10.648, 19.622], [7.331, 8.452, 23.722], [11.149, 2.857, 17.591], [2.124, 1.391, 18.045], [10.997, 7.135, 16.062], [7.255, 2.785, 17.778], [10.832, 7.013, 22.199], [3.828, 5.639, 23.673], [9.086, 4.348, 23.295], [4.039, 9.52, 19.537], [5.584, 9.6, 23.293], [7.418, 9.548, 19.996], [2.084, 8.129, 21.907], [5.581, 2.884, 21.902], [5.583, 8.131, 21.904], [3.83, 10.889, 23.656], [9.418, 9.214, 18.492], [9.021, 10.926, 19.55], [10.442, 3.668, 15.936], [10.865, 1.093, 20.024], [2.449, 3.553, 16.942], [1.746, 9.069, 18.509], [10.831, 8.451, 23.722], [3.832, 7.012, 22.199], [6.253, 9.388, 17.785], [2.01, 5.467, 19.63], [7.386, 6.785, 15.058], [11.02, 6.859, 19.948], [7.332, 7.016, 22.196], [3.758, 2.719, 18.209], [10.836, 3.199, 23.716], [3.788, 4.32, 19.389], [9.082, 9.603, 23.294], [2.23, 6.6, 17.957], [9.087, 5.608, 21.716], [2.086, 2.883, 21.897], [2.078, 10.855, 21.709], [7.326, 1.575, 19.908], [7.335, 10.895, 23.665], [3.829, 1.529, 20.034], [5.588, 10.856, 21.71], [10.837, 5.641, 23.673], [2.212, 10.682, 19.615], [3.832, 3.196, 23.722], [5.465, 6.763, 17.944], [8.916, 6.797, 17.725], [5.578, 5.605, 21.716], [5.582, 4.348, 23.297], [7.1, 6.845, 20.061], [7.333, 5.642, 23.667], [3.671, 7.977, 18.295], [5.301, 10.26, 16.235], [10.776, 7.653, 18.074], [3.798, 6.817, 20.071], [9.081, 8.132, 21.905], [10.834, 1.764, 22.189], [7.332, 3.202, 23.718], [2.083, 9.599, 23.293], [7.332, 1.766, 22.19], [3.835, 8.449, 23.725], [10.832, 10.893, 23.664], [9.084, 2.883, 21.902], [9.374, 4.777, 13.495], [0.719, 4.088, 19.066], [2.085, 4.348, 23.295], [2.083, 5.604, 21.714], [5.714, 5.716, 15.945], [6.71, 1.28, 10.228], [6.726, 1.748, 15.797], [8.901, 2.306, 14.39], [6.623, 4.069, 19.081], [3.77, 8.992, 16.498], [2.341, 7.846, 15.108], [2.148, 4.412, 14.359], [9.197, 5.693, 15.733], [7.714, 4.194, 16.451], [0.772, 8.981, 11.879], [5.437, 1.355, 17.981], [3.824, 6.277, 15.248], [7.501, 8.328, 13.509], [2.242, 7.066, 12.984], [3.849, 0.537, 12.845], [4.206, 1.425, 15.424], [6.03, 9.604, 14.647]]}, "notes_on_the_results": {"known_limit": "Where our DFT code holds a lanthanide's 4f shell in the core, it uses pslibrary's PAW files with an added f projector. That projector was set by agreement with VASP, so a repeat in VASP isn't wholly independent. "}, "run_times": ["melt and quench of 2 cells with the learned potential PET-MAD, 64 runs (162 atoms): 2,044 to 5,319 s each on 4 vCPUs (AMD EPYC, Intel Xeon).", "r²SCAN relaxation in our DFT code, 128 runs (162 atoms): 120 to 1,355 s each on 16 vCPUs (AMD EPYC, Intel Xeon).", "HSE06 single point in our DFT code, 4 runs (162 atoms): 487 to 841 s each on 16 vCPUs (AMD EPYC)."]}